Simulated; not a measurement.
{"formula": "ScIn2Se4", "space_group": "R-3m", "property": "electric field gradients and quadrupole couplings", "method": {"name": "r²SCAN+rVV10", "program": "dft", "known_error": "In our tests on 74 crystals, 83 quadrupole couplings of various elements lay typically 10% from the measured ones, and within 25% four times in five, though small ones can be far off."}, "notes": ["The gradients are for atoms at rest. Vzz is the tensor's principal value of largest size. A coupling is the size of eQVzz/h, for the isotope's tabulated quadrupole moment Q (Stone, IAEA, INDC(NDS)-0833, 2021). A site's number counts its element's sites in the structure's order.", "Spin–orbit coupling is left out, which can move the gradients at and beside In. In our tests it moved some heavy elements' by next to nothing, and Bi's in Bi₂Se₃ by over half."], "caution": "Some of these results are doubtful; see the notes after them.", "structure": {"cell": {"a": 4.036, "c": 40.732}, "sites": [["Sc", "3a", 0, 0, 0], ["In", "6c", 0, 0, 0.2337], ["Se", "6c", 0, 0, 0.1299], ["Se", "6c", 0, 0, 0.2981]], "relaxed_in": "r²SCAN+rVV10", "starting_structure": "a calculated one from the Alexandria database"}, "values": {"sites": {"Sc": {"Vzz_1e21_V_per_m2": 0.01}, "In": {"Vzz_1e21_V_per_m2": -2.7, "asymmetry": 0.0, "Vzz_axis": "along c (towards a neighbouring Se)", "isotope": "115In", "quadrupole_coupling_size_MHz": 50.4, "highest_NQR_line_MHz": 8.4}, "Se1": {"Vzz_1e21_V_per_m2": -4.08, "asymmetry": 0.0}, "Se2": {"Vzz_1e21_V_per_m2": 20.1, "asymmetry": 0.0}}}, "ground_state": {"method": "r²SCAN+rVV10", "program": "dft", "energy_above_hull_meV_per_atom": 107, "magnetic_order": "none"}, "notes_on_the_results": {"notes": ["By Löwdin's projections, In's p orbital along the axis of Vzz holds 0.54 electrons, and the two across it 0.50 each on average. These counts move charge from anions to cations, so they compare only between sites with like neighbours, and to about 0.03 electron. In our tests an imbalance of under 0.2 electron followed the gradient poorly.", "At Sc, Se1 and Se2, a coarser mesh of k-points may change the gradient by up to a quarter, or by 0.04 × 10²¹ V/m² where it is small.", "At Sc the asymmetry comes out as 0.00, and 45Sc's coupling and highest NQR line as 0.059 and 0.013 MHz. Only Vzz is given as a value, and it shows only that the gradient is near zero, since in a metal so small a one may be mostly the k-mesh's noise."]}, "run_times": {"this_property": ["r²SCAN+rVV10 single point with electric field gradients, 2 runs (7 atoms): 12 s (1,024 k-points) and 16 s (2,000 k-points) on 16 vCPUs (AMD EPYC).", "r²SCAN+rVV10 single point (7 atoms, 432 k-points): 20 s on 4 vCPUs (AMD EPYC).", "Together these used 8.8 vCPU-minutes."]}}